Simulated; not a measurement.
{"series": "On α-AlF₃(01-12) at its sixfold site, one Al atom takes one I after another", "what_changes": "their number", "about": "These values are gathered from the members' own records, and the series may have further members that aren't given here. A pair of members is compared in the methods that have both. The methods disagree on it if two put it in opposite orders, each by more than any stated margin, and it's otherwise too close to tell if one is within that margin. Signs are counted likewise. A percentage is null where the mean size is within the margin. Agreement between methods doesn't show that they're right.", "quantities": [{"quantity": "the energy to take up the last ligand from its acid, in eV", "methods_and_checks": ["A model of a step in thermal atomic layer etching. Materials and reagents are varied systematically, so this pair needn't be a known or workable etch. Each value is the energy of its equation's right side less the left, so a large positive one is a very unfavourable step. What isn't in square brackets is a gas. Each gas is the one written molecule, though some would condense or form dimers, as those of Al and Ga do strongly. Plane-wave PAW DFT, with no zero-point terms. Learned potentials proposed the structures, r²SCAN+rVV10 converged them, and any other method is a single point on those. RPBE has no dispersion term, so can put a state that dispersion binds, as it does a large adsorbed molecule, far too high. This sort missed our check against the temperatures at which chlorosilanes and TiCl₄ begin to etch fluoride powders, which tests only an order. Over 17 cases, the energy of an atom's whole removal from one flat face in r²SCAN+rVV10 put 28 of 38 like pairs (74%) in the measured order, where the mark was 75% and chance gives 50%. Those cases rest on seven slabs, and no other ligand or sort of surface was tested. With two or more ligands on the atom, one search alone can miss a far lower form. "], "members": [{"member": "1", "note": "[surface] + HI → [Al with 1 I] + HF.", "r²SCAN+rVV10": 0.51, "HSE06-D3(BJ)": 0.31, "rev-vdW-DF2": 0.51, "RPBE": 0.65, "ωB97M-V": 0.45}, {"member": "2", "note": "[Al with 1 I] + HI → [Al with 2 I] + HF. By a learned potential, the surface with 2 I on its Al atom and 2 F fewer is metastable by about 0.9 eV.", "r²SCAN+rVV10": 1.1, "HSE06-D3(BJ)": 0.86, "rev-vdW-DF2": 1.08, "RPBE": 1.47, "ωB97M-V": 1.04}, {"member": "3", "note": "[Al with 2 I] + HI → [Al with 3 I] + HF. By a learned potential, the surface with 3 I on its Al atom and 3 F fewer is metastable by about 2.7 eV.", "r²SCAN+rVV10": 2.25, "HSE06-D3(BJ)": 1.82, "rev-vdW-DF2": 1.94, "RPBE": 1.55, "ωB97M-V": 2.18}], "agreement": {"margin": 0.03, "all methods but RPBE": {"on_each_member's_sign": {"agree": 3, "disagree": 0}, "on_each_pair's_order": {"agree": 3, "disagree": 0}}, "all methods": {"on_each_member's_sign": {"agree": 3, "disagree": 0}, "on_each_pair's_order": {"agree": 3, "disagree": 0}}, "HSE06-D3(BJ) against r²SCAN+rVV10": {"on_each_member's_sign": {"agree": 3, "disagree": 0}, "on_each_pair's_order": {"agree": 3, "disagree": 0}, "mean_difference": -0.29, "mean_absolute_difference_as_percent_of_the_mean_size": 22.5, "mean_absolute_difference_in_changes_between_members_as_percent_of_their_mean_size": 13.2}, "rev-vdW-DF2 against r²SCAN+rVV10": {"on_each_member's_sign": {"agree": 3, "disagree": 0}, "on_each_pair's_order": {"agree": 3, "disagree": 0}, "mean_difference": -0.11, "mean_absolute_difference_as_percent_of_the_mean_size": 8.5, "mean_absolute_difference_in_changes_between_members_as_percent_of_their_mean_size": 17.8}, "ωB97M-V against r²SCAN+rVV10": {"on_each_member's_sign": {"agree": 3, "disagree": 0}, "on_each_pair's_order": {"agree": 3, "disagree": 0}, "mean_difference": -0.0633, "mean_absolute_difference_as_percent_of_the_mean_size": 4.9, "mean_absolute_difference_in_changes_between_members_as_percent_of_their_mean_size": 0.6}, "RPBE against r²SCAN+rVV10": {"on_each_member's_sign": {"agree": 3, "disagree": 0}, "on_each_pair's_order": {"agree": 3, "disagree": 0}, "mean_difference": -0.0633, "mean_absolute_difference_as_percent_of_the_mean_size": 31.3, "mean_absolute_difference_in_changes_between_members_as_percent_of_their_mean_size": 61.5}}}, {"quantity": "the energy for the atom to leave with its ligands, in eV", "methods_and_checks": ["A model of a step in thermal atomic layer etching. Materials and reagents are varied systematically, so this pair needn't be a known or workable etch. Each value is the energy of its equation's right side less the left, so a large positive one is a very unfavourable step. What isn't in square brackets is a gas. Each gas is the one written molecule, though some would condense or form dimers, as those of Al and Ga do strongly. Plane-wave PAW DFT, with no zero-point terms. Learned potentials proposed the structures, r²SCAN+rVV10 converged them, and any other method is a single point on those. RPBE has no dispersion term, so can put a state that dispersion binds, as it does a large adsorbed molecule, far too high. This sort missed our check against the temperatures at which chlorosilanes and TiCl₄ begin to etch fluoride powders, which tests only an order. Over 17 cases, the energy of an atom's whole removal from one flat face in r²SCAN+rVV10 put 28 of 38 like pairs (74%) in the measured order, where the mark was 75% and chance gives 50%. Those cases rest on seven slabs, and no other ligand or sort of surface was tested. With two or more ligands on the atom, one search alone can miss a far lower form. "], "members": [{"member": "1", "note": "[Al with 1 I] → [vacancy] + AlF₂I. In r²SCAN+rVV10 the vacancy can heal by 0.8 eV.", "r²SCAN+rVV10": 5.57, "HSE06-D3(BJ)": 5.2, "rev-vdW-DF2": 4.65, "RPBE": 2.94, "ωB97M-V": 5.39}, {"member": "2", "note": "[Al with 2 I] → [vacancy] + AlFI₂. By a learned potential, the surface with 2 I on its Al atom and 2 F fewer is metastable by about 0.9 eV. In r²SCAN+rVV10 the vacancy can heal by 0.8 eV.", "r²SCAN+rVV10": 4.79, "HSE06-D3(BJ)": 4.53, "rev-vdW-DF2": 3.9, "RPBE": 1.75, "ωB97M-V": 4.68}, {"member": "3", "note": "[Al with 3 I] → [vacancy] + AlI₃. By a learned potential, the surface with 3 I on its Al atom and 3 F fewer is metastable by about 2.7 eV. In r²SCAN+rVV10 the vacancy can heal by 0.8 eV.", "r²SCAN+rVV10": 2.85, "HSE06-D3(BJ)": 2.87, "rev-vdW-DF2": 2.29, "RPBE": 0.48, "ωB97M-V": 2.82}], "agreement": {"margin": 0.03, "all methods but RPBE": {"on_each_member's_sign": {"agree": 3, "disagree": 0}, "on_each_pair's_order": {"agree": 3, "disagree": 0}}, "all methods": {"on_each_member's_sign": {"agree": 3, "disagree": 0}, "on_each_pair's_order": {"agree": 3, "disagree": 0}}, "HSE06-D3(BJ) against r²SCAN+rVV10": {"on_each_member's_sign": {"agree": 3, "disagree": 0}, "on_each_pair's_order": {"agree": 3, "disagree": 0}, "mean_difference": -0.203, "mean_absolute_difference_as_percent_of_the_mean_size": 4.9, "mean_absolute_difference_in_changes_between_members_as_percent_of_their_mean_size": 14.3}, "rev-vdW-DF2 against r²SCAN+rVV10": {"on_each_member's_sign": {"agree": 3, "disagree": 0}, "on_each_pair's_order": {"agree": 3, "disagree": 0}, "mean_difference": -0.79, "mean_absolute_difference_as_percent_of_the_mean_size": 17.9, "mean_absolute_difference_in_changes_between_members_as_percent_of_their_mean_size": 13.2}, "ωB97M-V against r²SCAN+rVV10": {"on_each_member's_sign": {"agree": 3, "disagree": 0}, "on_each_pair's_order": {"agree": 3, "disagree": 0}, "mean_difference": -0.107, "mean_absolute_difference_as_percent_of_the_mean_size": 2.4, "mean_absolute_difference_in_changes_between_members_as_percent_of_their_mean_size": 5.5}, "RPBE against r²SCAN+rVV10": {"on_each_member's_sign": {"agree": 3, "disagree": 0}, "on_each_pair's_order": {"agree": 3, "disagree": 0}, "mean_difference": -2.68, "mean_absolute_difference_as_percent_of_the_mean_size": 60.9, "mean_absolute_difference_in_changes_between_members_as_percent_of_their_mean_size": 24.6}}}, {"quantity": "the energy of the whole removal from this site, in eV", "methods_and_checks": ["A model of a step in thermal atomic layer etching. Materials and reagents are varied systematically, so this pair needn't be a known or workable etch. Each value is the energy of its equation's right side less the left, so a large positive one is a very unfavourable step. What isn't in square brackets is a gas. Each gas is the one written molecule, though some would condense or form dimers, as those of Al and Ga do strongly. Plane-wave PAW DFT, with no zero-point terms. Learned potentials proposed the structures, r²SCAN+rVV10 converged them, and any other method is a single point on those. RPBE has no dispersion term, so can put a state that dispersion binds, as it does a large adsorbed molecule, far too high. This sort missed our check against the temperatures at which chlorosilanes and TiCl₄ begin to etch fluoride powders, which tests only an order. Over 17 cases, the energy of an atom's whole removal from one flat face in r²SCAN+rVV10 put 28 of 38 like pairs (74%) in the measured order, where the mark was 75% and chance gives 50%. Those cases rest on seven slabs, and no other ligand or sort of surface was tested. With two or more ligands on the atom, one search alone can miss a far lower form. "], "members": [{"member": "1", "note": "[surface] + HI → [vacancy] + AlF₂I + HF. In r²SCAN+rVV10 the vacancy can heal by 0.8 eV.", "r²SCAN+rVV10": 6.08, "HSE06-D3(BJ)": 5.52, "rev-vdW-DF2": 5.16, "RPBE": 3.59, "ωB97M-V": 5.84}, {"member": "2", "note": "[surface] + 2 HI → [vacancy] + AlFI₂ + 2 HF. In r²SCAN+rVV10 the vacancy can heal by 0.8 eV.", "r²SCAN+rVV10": 6.4, "HSE06-D3(BJ)": 5.71, "rev-vdW-DF2": 5.5, "RPBE": 3.87, "ωB97M-V": 6.17}, {"member": "3", "note": "[surface] + 3 HI → [vacancy] + AlI₃ + 3 HF. In r²SCAN+rVV10 the vacancy can heal by 0.8 eV.", "r²SCAN+rVV10": 6.72, "HSE06-D3(BJ)": 5.86, "rev-vdW-DF2": 5.82, "RPBE": 4.15, "ωB97M-V": 6.49}], "agreement": {"margin": 0.03, "all methods but RPBE": {"on_each_member's_sign": {"agree": 3, "disagree": 0}, "on_each_pair's_order": {"agree": 3, "disagree": 0}}, "all methods": {"on_each_member's_sign": {"agree": 3, "disagree": 0}, "on_each_pair's_order": {"agree": 3, "disagree": 0}}, "HSE06-D3(BJ) against r²SCAN+rVV10": {"on_each_member's_sign": {"agree": 3, "disagree": 0}, "on_each_pair's_order": {"agree": 3, "disagree": 0}, "mean_difference": -0.703, "mean_absolute_difference_as_percent_of_the_mean_size": 11.0, "mean_absolute_difference_in_changes_between_members_as_percent_of_their_mean_size": 46.9}, "rev-vdW-DF2 against r²SCAN+rVV10": {"on_each_member's_sign": {"agree": 3, "disagree": 0}, "on_each_pair's_order": {"agree": 3, "disagree": 0}, "mean_difference": -0.907, "mean_absolute_difference_as_percent_of_the_mean_size": 14.2, "mean_absolute_difference_in_changes_between_members_as_percent_of_their_mean_size": 3.1}, "ωB97M-V against r²SCAN+rVV10": {"on_each_member's_sign": {"agree": 3, "disagree": 0}, "on_each_pair's_order": {"agree": 3, "disagree": 0}, "mean_difference": -0.233, "mean_absolute_difference_as_percent_of_the_mean_size": 3.6, "mean_absolute_difference_in_changes_between_members_as_percent_of_their_mean_size": 1.6}, "RPBE against r²SCAN+rVV10": {"on_each_member's_sign": {"agree": 3, "disagree": 0}, "on_each_pair's_order": {"agree": 3, "disagree": 0}, "mean_difference": -2.53, "mean_absolute_difference_as_percent_of_the_mean_size": 39.5, "mean_absolute_difference_in_changes_between_members_as_percent_of_their_mean_size": 12.5}}}, {"quantity": "the energy of the whole removal from the bulk crystal, in eV", "methods_and_checks": ["A model of a step in thermal atomic layer etching. Materials and reagents are varied systematically, so this pair needn't be a known or workable etch. Each value is the energy of its equation's right side less the left, so a large positive one is a very unfavourable step. What isn't in square brackets is a gas. Each gas is the one written molecule, though some would condense or form dimers, as those of Al and Ga do strongly. Plane-wave PAW DFT, with no zero-point terms. Learned potentials proposed the structures, r²SCAN+rVV10 converged them, and any other method is a single point on those. RPBE has no dispersion term, so can put a state that dispersion binds, as it does a large adsorbed molecule, far too high. This sort missed our check against the temperatures at which chlorosilanes and TiCl₄ begin to etch fluoride powders, which tests only an order. Over 17 cases, the energy of an atom's whole removal from one flat face in r²SCAN+rVV10 put 28 of 38 like pairs (74%) in the measured order, where the mark was 75% and chance gives 50%. Those cases rest on seven slabs, and no other ligand or sort of surface was tested. With two or more ligands on the atom, one search alone can miss a far lower form. "], "members": [{"member": "1", "note": "[Al's share of the crystal] + HI → AlF₂I + HF.", "r²SCAN+rVV10": 3.75, "HSE06-D3(BJ)": 3.35, "rev-vdW-DF2": 3.18, "RPBE": 2.09, "ωB97M-V": 3.58}, {"member": "2", "note": "[Al's share of the crystal] + 2 HI → AlFI₂ + 2 HF.", "r²SCAN+rVV10": 4.07, "HSE06-D3(BJ)": 3.54, "rev-vdW-DF2": 3.52, "RPBE": 2.37, "ωB97M-V": 3.91}, {"member": "3", "note": "[Al's share of the crystal] + 3 HI → AlI₃ + 3 HF.", "r²SCAN+rVV10": 4.39, "HSE06-D3(BJ)": 3.7, "rev-vdW-DF2": 3.84, "RPBE": 2.64, "ωB97M-V": 4.22}], "agreement": {"margin": 0.03, "all methods but RPBE": {"on_each_member's_sign": {"agree": 3, "disagree": 0}, "on_each_pair's_order": {"agree": 3, "disagree": 0}}, "all methods": {"on_each_member's_sign": {"agree": 3, "disagree": 0}, "on_each_pair's_order": {"agree": 3, "disagree": 0}}, "HSE06-D3(BJ) against r²SCAN+rVV10": {"on_each_member's_sign": {"agree": 3, "disagree": 0}, "on_each_pair's_order": {"agree": 3, "disagree": 0}, "mean_difference": -0.54, "mean_absolute_difference_as_percent_of_the_mean_size": 13.3, "mean_absolute_difference_in_changes_between_members_as_percent_of_their_mean_size": 45.3}, "rev-vdW-DF2 against r²SCAN+rVV10": {"on_each_member's_sign": {"agree": 3, "disagree": 0}, "on_each_pair's_order": {"agree": 3, "disagree": 0}, "mean_difference": -0.557, "mean_absolute_difference_as_percent_of_the_mean_size": 13.7, "mean_absolute_difference_in_changes_between_members_as_percent_of_their_mean_size": 3.1}, "ωB97M-V against r²SCAN+rVV10": {"on_each_member's_sign": {"agree": 3, "disagree": 0}, "on_each_pair's_order": {"agree": 3, "disagree": 0}, "mean_difference": -0.167, "mean_absolute_difference_as_percent_of_the_mean_size": 4.1, "mean_absolute_difference_in_changes_between_members_as_percent_of_their_mean_size": 1.6}, "RPBE against r²SCAN+rVV10": {"on_each_member's_sign": {"agree": 3, "disagree": 0}, "on_each_pair's_order": {"agree": 3, "disagree": 0}, "mean_difference": -1.7, "mean_absolute_difference_as_percent_of_the_mean_size": 41.9, "mean_absolute_difference_in_changes_between_members_as_percent_of_their_mean_size": 14.1}}}, {"quantity": "the energy to take up the last ligand from another reagent, in eV", "methods_and_checks": ["A model of a step in thermal atomic layer etching. Materials and reagents are varied systematically, so this pair needn't be a known or workable etch. Each value is the energy of its equation's right side less the left, so a large positive one is a very unfavourable step. What isn't in square brackets is a gas. Each gas is the one written molecule, though some would condense or form dimers, as those of Al and Ga do strongly. Plane-wave PAW DFT, with no zero-point terms. Learned potentials proposed the structures, r²SCAN+rVV10 converged them, and any other method is a single point on those. RPBE has no dispersion term, so can put a state that dispersion binds, as it does a large adsorbed molecule, far too high. This sort missed our check against the temperatures at which chlorosilanes and TiCl₄ begin to etch fluoride powders, which tests only an order. Over 17 cases, the energy of an atom's whole removal from one flat face in r²SCAN+rVV10 put 28 of 38 like pairs (74%) in the measured order, where the mark was 75% and chance gives 50%. Those cases rest on seven slabs, and no other ligand or sort of surface was tested. With two or more ligands on the atom, one search alone can miss a far lower form. "], "members": [{"member": "1", "note": "[surface] + SiI₄ → [Al with 1 I] + SiFI₃.", "r²SCAN+rVV10": -0.06, "HSE06-D3(BJ)": -0.06, "rev-vdW-DF2": 0.01, "RPBE": 0.17, "ωB97M-V": -0.12}, {"member": "2", "note": "[Al with 1 I] + SiI₄ → [Al with 2 I] + SiFI₃. By a learned potential, the surface with 2 I on its Al atom and 2 F fewer is metastable by about 0.9 eV.", "r²SCAN+rVV10": 0.53, "HSE06-D3(BJ)": 0.49, "rev-vdW-DF2": 0.58, "RPBE": 0.99, "ωB97M-V": 0.47}, {"member": "3", "note": "[Al with 2 I] + SiI₄ → [Al with 3 I] + SiFI₃. By a learned potential, the surface with 3 I on its Al atom and 3 F fewer is metastable by about 2.7 eV.", "r²SCAN+rVV10": 1.68, "HSE06-D3(BJ)": 1.44, "rev-vdW-DF2": 1.44, "RPBE": 1.06, "ωB97M-V": 1.6}], "agreement": {"margin": 0.03, "all methods but RPBE": {"on_each_member's_sign": {"agree": 2, "disagree": 0, "too_close_to_tell": 1}, "on_each_pair's_order": {"agree": 3, "disagree": 0}}, "all methods": {"on_each_member's_sign": {"agree": 2, "disagree": 1}, "on_each_pair's_order": {"agree": 3, "disagree": 0}}, "HSE06-D3(BJ) against r²SCAN+rVV10": {"on_each_member's_sign": {"agree": 3, "disagree": 0}, "on_each_pair's_order": {"agree": 3, "disagree": 0}, "mean_difference": -0.0933, "mean_absolute_difference_as_percent_of_the_mean_size": 12.3, "mean_absolute_difference_in_changes_between_members_as_percent_of_their_mean_size": 13.8}, "rev-vdW-DF2 against r²SCAN+rVV10": {"on_each_member's_sign": {"agree": 2, "disagree": 0, "too_close_to_tell": 1}, "on_each_pair's_order": {"agree": 3, "disagree": 0}, "mean_difference": -0.04, "mean_absolute_difference_as_percent_of_the_mean_size": 15.9, "mean_absolute_difference_in_changes_between_members_as_percent_of_their_mean_size": 17.8}, "ωB97M-V against r²SCAN+rVV10": {"on_each_member's_sign": {"agree": 3, "disagree": 0}, "on_each_pair's_order": {"agree": 3, "disagree": 0}, "mean_difference": -0.0667, "mean_absolute_difference_as_percent_of_the_mean_size": 8.8, "mean_absolute_difference_in_changes_between_members_as_percent_of_their_mean_size": 1.1}, "RPBE against r²SCAN+rVV10": {"on_each_member's_sign": {"agree": 2, "disagree": 1}, "on_each_pair's_order": {"agree": 3, "disagree": 0}, "mean_difference": 0.0233, "mean_absolute_difference_as_percent_of_the_mean_size": 57.7, "mean_absolute_difference_in_changes_between_members_as_percent_of_their_mean_size": 62.1}}}, {"quantity": "the energy of the whole removal from this site by that reagent, in eV", "methods_and_checks": ["A model of a step in thermal atomic layer etching. Materials and reagents are varied systematically, so this pair needn't be a known or workable etch. Each value is the energy of its equation's right side less the left, so a large positive one is a very unfavourable step. What isn't in square brackets is a gas. Each gas is the one written molecule, though some would condense or form dimers, as those of Al and Ga do strongly. Plane-wave PAW DFT, with no zero-point terms. Learned potentials proposed the structures, r²SCAN+rVV10 converged them, and any other method is a single point on those. RPBE has no dispersion term, so can put a state that dispersion binds, as it does a large adsorbed molecule, far too high. This sort missed our check against the temperatures at which chlorosilanes and TiCl₄ begin to etch fluoride powders, which tests only an order. Over 17 cases, the energy of an atom's whole removal from one flat face in r²SCAN+rVV10 put 28 of 38 like pairs (74%) in the measured order, where the mark was 75% and chance gives 50%. Those cases rest on seven slabs, and no other ligand or sort of surface was tested. With two or more ligands on the atom, one search alone can miss a far lower form. "], "members": [{"member": "1", "note": "[surface] + SiI₄ → [vacancy] + AlF₂I + SiFI₃. In r²SCAN+rVV10 the vacancy can heal by 0.8 eV.", "r²SCAN+rVV10": 5.51, "HSE06-D3(BJ)": 5.14, "rev-vdW-DF2": 4.66, "RPBE": 3.11, "ωB97M-V": 5.27}, {"member": "2", "note": "[surface] + 2 SiI₄ → [vacancy] + AlFI₂ + 2 SiFI₃. In r²SCAN+rVV10 the vacancy can heal by 0.8 eV.", "r²SCAN+rVV10": 5.26, "HSE06-D3(BJ)": 4.96, "rev-vdW-DF2": 4.5, "RPBE": 2.91, "ωB97M-V": 5.02}, {"member": "3", "note": "[surface] + 3 SiI₄ → [vacancy] + AlI₃ + 3 SiFI₃. In r²SCAN+rVV10 the vacancy can heal by 0.8 eV.", "r²SCAN+rVV10": 5.0, "HSE06-D3(BJ)": 4.74, "rev-vdW-DF2": 4.32, "RPBE": 2.7, "ωB97M-V": 4.77}], "agreement": {"margin": 0.03, "all methods but RPBE": {"on_each_member's_sign": {"agree": 3, "disagree": 0}, "on_each_pair's_order": {"agree": 3, "disagree": 0}}, "all methods": {"on_each_member's_sign": {"agree": 3, "disagree": 0}, "on_each_pair's_order": {"agree": 3, "disagree": 0}}, "HSE06-D3(BJ) against r²SCAN+rVV10": {"on_each_member's_sign": {"agree": 3, "disagree": 0}, "on_each_pair's_order": {"agree": 3, "disagree": 0}, "mean_difference": -0.31, "mean_absolute_difference_as_percent_of_the_mean_size": 5.9, "mean_absolute_difference_in_changes_between_members_as_percent_of_their_mean_size": 21.6}, "rev-vdW-DF2 against r²SCAN+rVV10": {"on_each_member's_sign": {"agree": 3, "disagree": 0}, "on_each_pair's_order": {"agree": 3, "disagree": 0}, "mean_difference": -0.763, "mean_absolute_difference_as_percent_of_the_mean_size": 14.5, "mean_absolute_difference_in_changes_between_members_as_percent_of_their_mean_size": 33.3}, "ωB97M-V against r²SCAN+rVV10": {"on_each_member's_sign": {"agree": 3, "disagree": 0}, "on_each_pair's_order": {"agree": 3, "disagree": 0}, "mean_difference": -0.237, "mean_absolute_difference_as_percent_of_the_mean_size": 4.5, "mean_absolute_difference_in_changes_between_members_as_percent_of_their_mean_size": 2.0}, "RPBE against r²SCAN+rVV10": {"on_each_member's_sign": {"agree": 3, "disagree": 0}, "on_each_pair's_order": {"agree": 3, "disagree": 0}, "mean_difference": -2.35, "mean_absolute_difference_as_percent_of_the_mean_size": 44.7, "mean_absolute_difference_in_changes_between_members_as_percent_of_their_mean_size": 19.6}}}]}